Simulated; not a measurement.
{"formula": "MnTaNbO6", "space_group": "P4_2nm", "property": "magnetic ground state among collinear orders", "method": {"name": "r²SCAN+U (U = 1.7 eV on Mn)", "program": "dft", "known_error": "On oxides and halides with a U in our tests, it told rightly whether a magnet has a net moment or is an antiferromagnet in 158 of 184, missed measured ordered moments by 0.3 μB on average, and gave an order to 10 of 11 that really have none. Its competing phases and elements may have used any of our builds. Put on one zero, their energies agreed within 0.13 meV per atom in nine of ten, but about one magnetic run in fifty ended in another state."}, "notes": ["The moments are spins alone, and a site's is that within a sphere whose radius is about 0.4 of its atom's shortest bond.", "The values with spin–orbit coupling rest on a further run, with no atom moved and the spins started along c. All the others leave it out.", "In our tests on oxides of divalent Mn or Ni, the gap in r²SCAN with a U was mostly too narrow, by up to 1.8 eV."], "caution": "Some of these results are doubtful; see the notes after them.", "values": {"magnetic_order": "antiferromagnetic", "kind_of_order_is_decided_in_this_method": true, "net_moment_μB_per_formula_unit": 0.0, "site_moments_μB": {"Mn": [4.18, -4.18]}, "with_spin_orbit": {"sizes_of_spin_moments_μB": {"Mn": 4.18}}, "without_it_on_the_same_k_points": {"sizes_of_spin_moments_μB": {"Mn": 4.18}}, "list_of_orders": [{"order": "the ground state's order (spins opposed in half of the Mn–Mn pairs at 4.78 Å and half at 5.75 Å)", "energy_meV_per_magnetic_atom": -5.7}, {"order": "spins opposed in all of the Mn–Mn pairs at 4.78 Å and half at 5.75 Å", "energy_meV_per_magnetic_atom": -0.2}, {"order": "spins opposed in none of the Mn–Mn pairs at 4.78 Å and all at 5.75 Å", "energy_meV_per_magnetic_atom": -0.1}, {"order": "spins opposed in none of the Mn–Mn pairs at 4.78 Å and half at 5.75 Å", "energy_meV_per_magnetic_atom": -0.1}, {"order": "parallel spins", "energy_meV_per_magnetic_atom": 0}]}, "structure": {"cell": {"a": 4.778, "c": 9.315}, "sites": [["Mn", "2a", 0, 0, 0], ["Ta", "2a", 0, 0, 0.3328], ["Nb", "2a", 0, 0, 0.6676], ["O", "4c", 0.1854, 0.1854, 0.4995], ["O", "4c", 0.2066, 0.2066, 0.1813], ["O", "4c", 0.207, 0.207, 0.8187]], "relaxed_in": "r²SCAN+U (U = 1.7 eV on Mn)", "starting_structure": "a calculated one from the Alexandria database"}, "ground_state": {"method": "r²SCAN+U", "program": "dft", "energy_above_hull_meV_per_atom": 25}, "notes_on_the_results": {"notes": ["By their coarse meshes of k-points, the list's energies can be several meV off.", "Another structure of this formula, one from the Materials Project in space group P2_12_12, lies 25 meV per atom below the crystal.", "Spins are opposed in half of the Mn–Mn pairs at 4.78 Å and in half at 5.75 Å. The spins form (100) layers 2.4 Å apart, two up and two down.", "This is the lowest state found from seven collinear starts. The list's distances and energies, per Mn, are from rougher runs with fewer k-points, on the structure relaxed from parallel spins. With the full k-points, and relaxed only where that promised a gain, this state lies 5.6 meV per Mn below parallel spins. Relaxing this order promised next to no gain, so its structure is the one to which the parallel start relaxed."]}}